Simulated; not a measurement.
{"reaction": "Ga(OEt) → GaH + MeCHO", "what": "β-Hydride elimination from OEt in ethoxogallium, in the gas", "ligands": {"OEt": "ethoxo"}, "about": "Each species is calculated as one uncharged molecule in vacuum, in its lowest form found, whatever its form in a real solid, liquid or vapour. Molecules are chosen to fill series, and some have never been made.", "series": ["β-Hydride elimination from OEt in M(OEt), in the gas", "β-Hydride elimination from X in GaX, in the gas"], "method": {"program": "The DFT code, in Gaussian basis sets, with all electrons and scalar relativity (X2C).", "structures": "Shapes, conformers and spins were searched with the learned potential OrbMol-v2. The lowest few of each spin were then relaxed in PBE0-D3(BJ), which also gave the harmonic vibrations. That used x2c-TZVPPall on C and H, and the energies' basis on other atoms.", "energies": "Single points on those structures, each with a search for lower electronic states, in x2c-TZVPPall (quadruple zeta from K on) with added diffuse functions, and with no counterpoise correction. Open shells are unrestricted, and so is a singlet where that lowers it. Each species has the spin that is lowest in ωB97M-V, which is the main method. ωB97M(2) is a double hybrid.", "CCSD(T)": "On restricted Hartree–Fock orbitals, in x2c-TZVPPall, plus MP2's change on going to x2c-QZVPPall with added diffuse functions. Hf to Hg instead have cc-pwCVTZ-PP and cc-pwCVQZ-PP, with core potentials. The valence is correlated, with any shells just under it, and the rest is frozen. It isn't extrapolated to a complete basis.", "thermal_terms": "An ideal gas at 1 bar, of rigid rotors with PBE0-D3(BJ)'s unscaled harmonic vibrations. The entropy of modes under about 100 cm⁻¹ is damped by Grimme's formula. Only one conformer counts, so entropies and free energies of floppy molecules are rough. All the methods share these terms, and the spin–orbit shift.", "charges_and_bond_orders": "Intrinsic charges and spin populations come from the DFT code's own form of intrinsic atomic orbitals, and bond orders are Wiberg–Mayer indices in similar orbitals.", "spin_orbit_coupling": "Only degenerate radicals' first-order lowering is counted, from their PBE0 orbitals, or for a free atom from the DFT code's built-in PBE atom."}, "check_against_measurements": "This kind of step is unchecked, as the check had no such case. On 16 measured enthalpies of reductive elimination (of H2, CH4, SiH4 or a halogen, mostly from groups 13 and 14), ωB97M-V is off by a mean of 11 kJ/mol (3.7%), and passes the marks that were set beforehand.", "check_of_the_search": "Of 139 random reactions that were searched again, with 2.5 times the effort and other random starts, 0 of 263 species and 2 of 32 saddles came out over 4 kJ/mol lower. The largest fall in a barrier was 41 kJ/mol (13%). The reaction enthalpies moved by a mean of 0.1 kJ/mol (0.04%). That leaves out 1 whose repeat hadn't ended.", "products_less_reactants": {"enthalpy_at_298_K_kJ_per_mol": {"ωB97M-V": 189.4, "PBE0-D3(BJ)": 197.7, "r²SCAN-D4": 202.0, "ωB97M(2)": 195.8, "CCSD(T)": 193.0}, "agreement": "The 5 values agree on its sign. They span 13 kJ/mol, or 7% of ωB97M-V's.", "its_parts_kJ_per_mol": {"ωB97M-V electronic energy": 211.8, "spin–orbit shift": 0.0, "PBE0-D3(BJ) zero-point energy": -26.3, "heating to 298 K": 3.9}, "PBE0-D3(BJ)_entropy_at_298_K_J_per_mol_K": 139, "ωB97M-V_Gibbs_energy_at_1_bar_kJ_per_mol": {"298 K": 148, "500 K": 118, "700 K": 87}, "D3(BJ)_dispersion's_part_of_PBE0's_value_kJ_per_mol": 6.5}, "barrier": {"path": "One step, in the reactant's spin, in which a hydrogen moves from the ligand's β carbon to the centre, through a four-membered ring. No other mechanism was searched, and one may be faster.", "search": "It's the lowest found in 40 tries with the learned potential OrbMol-v2, refined in PBE0-D3(BJ). It was followed downhill to both sides in PBE0-D3(BJ) too.", "check_against_measurements": "This reaction counts as unchecked, as the check had too few cases like it. A check on 9 measured activation energies (of β-hydride elimination from alkyls of B, Al and Ga, and of the decay of SiH4, Si2H6 and GeH4) missed its marks, as only 5 gave a saddle in PBE0. With ωB97M-V added for such saddles, 9 of the same cases give one, and ωB97M-V is off by a mean of 10 kJ/mol (6.3%), and most on Si2H6, whose saddle lies under its products. Its changes between like molecules are 83% off, and too few are clear for a verdict.", "notes": ["In enthalpy the saddle lies below the separate products, so parting those takes more than this barrier."], "from_the_separate_reactants_to_the_saddle_without_tunnelling": {"enthalpy_at_298_K_kJ_per_mol": {"ωB97M-V": 162.1, "PBE0-D3(BJ)": 168.0, "r²SCAN-D4": 169.0, "ωB97M(2)": 169.1, "CCSD(T)": 167.8}, "agreement": "The 5 values agree on its sign. They span 7 kJ/mol, or 4% of ωB97M-V's.", "its_parts_kJ_per_mol": {"ωB97M-V electronic energy": 182.1, "spin–orbit shift": 0.0, "PBE0-D3(BJ) zero-point energy": -21.1, "heating to 298 K": 1.1}, "PBE0-D3(BJ)_entropy_at_298_K_J_per_mol_K": 16, "ωB97M-V_Gibbs_energy_at_1_bar_kJ_per_mol": {"298 K": 157, "500 K": 153, "700 K": 149}, "D3(BJ)_dispersion's_part_of_PBE0's_value_kJ_per_mol": -0.5}, "saddle_in_PBE0-D3(BJ)": {"imaginary_wavenumber_cm⁻¹": 91, "breaking": [{"bond": "C–H", "length_Å": 2.946, "order": 0.0}, {"bond": "Ga–O", "length_Å": 2.477, "order": 0.22}], "forming": [{"bond": "Ga–H", "length_Å": 1.698, "order": 0.93}], "moving_hydrogen's_intrinsic_charge_e": -0.24, "centre's_intrinsic_charge_e": 0.13, "atoms_Å": "Ga 0.000 0.000 0.000; C 3.358 -1.106 -1.299; C 2.179 -1.076 -2.199; O 1.033 -1.267 -1.861; H 3.870 -0.142 -1.353; H 4.062 -1.860 -1.666; H 3.073 -1.313 -0.271; H 2.395 -0.878 -3.267; H 1.438 0.891 -0.135"}}, "rates": {"method": "Transition-state theory for this one path, with no tunnelling or recrossing. It's capped where the step or its reverse would outrun the collisions of hard spheres 5 Å across. It's the forward rate alone, in the high-pressure limit, so a small molecule at a reactor's pressure can be far slower, and a surface far faster. The rates aren't checked against measurements, and an error of 10 kJ/mol changes one 8-fold at 300 °C. The methods share their entropies, whose error can be tenfold too, and isn't in the spread.", "200 °C": {"log10_of_the_rate_per_s": {"ωB97M-V": -4.0, "PBE0-D3(BJ)": -4.6, "r²SCAN-D4": -5.0, "ωB97M(2)": -4.8, "CCSD(T)": -4.6}, "spread_across_methods_in_powers_of_ten": 1.0, "in_ωB97M-V": {"set_by": "the saddle", "ΔH_kJ_per_mol": 163, "log10_of_the_prefactor_of_exp(−ΔH/RT)_per_s": 14.0}}, "300 °C": {"log10_of_the_rate_per_s": {"ωB97M-V": -0.7, "PBE0-D3(BJ)": -1.3, "r²SCAN-D4": -1.4, "ωB97M(2)": -1.4, "CCSD(T)": -1.3}, "spread_across_methods_in_powers_of_ten": 0.6, "in_ωB97M-V": {"set_by": "the saddle", "ΔH_kJ_per_mol": 163, "log10_of_the_prefactor_of_exp(−ΔH/RT)_per_s": 14.1}}, "400 °C": {"log10_of_the_rate_per_s": {"ωB97M-V": 1.6, "PBE0-D3(BJ)": 1.1, "r²SCAN-D4": 1.0, "ωB97M(2)": 1.0, "CCSD(T)": 1.1}, "spread_across_methods_in_powers_of_ten": 0.5, "in_ωB97M-V": {"set_by": "the saddle", "ΔH_kJ_per_mol": 163, "log10_of_the_prefactor_of_exp(−ΔH/RT)_per_s": 14.2}}}, "species": [{"species": "Ga(OEt)", "name": "ethoxogallium", "formula": "C2H5GaO", "spin": "singlet", "spins_tried": ["singlet", "triplet"], "starts_relaxed": {"by the learned potential": 30, "by DFT, until clearly higher": 3}, "in_PBE0-D3(BJ)": {"bonds_to_the_centre": [{"ligand": "OEt", "count": 1, "distances_Å": {"Ga–O": 1.79}, "bond_order": 1.01, "relaxed_force_constant_N_per_m": 279, "ligand's_intrinsic_charge_e": -0.42}], "centre's_charge_e": {"intrinsic": 0.42, "Bader": 0.68}, "dipole_moment_D": 0.75, "highest_filled_level_eV": -7.1, "orbital_gap_eV": 6.11, "zero_point_energy_kJ_per_mol": 181.5, "entropy_at_298_K_J_per_mol_K": 323, "strongest_harmonic_infrared_bands_[cm⁻¹,km/mol]": [[500, 72], [1186, 351], [3000, 90], [3026, 32], [3119, 73]], "atoms_Å": "Ga 0.000 0.000 0.000; C 3.413 1.209 0.004; C 2.245 2.102 -0.364; O 1.020 1.439 -0.302; H 3.473 0.356 -0.675; H 3.301 0.832 1.023; H 4.356 1.758 -0.054; H 2.389 2.496 -1.378; H 2.219 2.969 0.309"}}, {"species": "GaH", "name": "gallium monohydride", "formula": "HGa", "spin": "singlet", "spins_tried": ["singlet", "triplet"], "starts_relaxed": {"by the learned potential": 14, "by DFT, until clearly higher": 2}, "in_PBE0-D3(BJ)": {"bonds_to_the_centre": [{"ligand": "H", "count": 1, "distances_Å": {"Ga–H": 1.674}, "bond_order": 0.96, "relaxed_force_constant_N_per_m": 145, "ligand's_intrinsic_charge_e": -0.2}], "centre's_charge_e": {"intrinsic": 0.2, "Bader": 0.51}, "dipole_moment_D": 0.47, "highest_filled_level_eV": -5.97, "orbital_gap_eV": 4.27, "zero_point_energy_kJ_per_mol": 9.4, "entropy_at_298_K_J_per_mol_K": 200, "strongest_harmonic_infrared_bands_[cm⁻¹,km/mol]": [[1572, 852]], "atoms_Å": "Ga 0.000 0.000 0.000; H -1.279 0.527 0.943"}}, {"species": "MeCHO", "name": "acetaldehyde", "formula": "C2H4O", "smiles": "CC=O", "spin": "singlet"}], "run_times": ["search over shapes, conformers and spins, with the learned potential OrbMol-v2, 3 runs (2 to 9 atoms): 13 to 33 s each on 4 vCPUs (AMD EPYC).", "PBE0-D3(BJ) relaxations and vibrations, in the DFT code, 3 runs (2 to 9 atoms): 22 to 104 s each on 4 vCPUs (AMD EPYC).", "single points in four functionals, with PBE0's charges and bond orders, in the DFT code, 4 runs (2 to 9 atoms): 18 to 135 s each on 4 vCPUs (AMD EPYC).", "CCSD(T) in a triple-zeta basis, and MP2 in a quadruple-zeta one, in the DFT code, 2 runs (9 atoms): 28 s each on 8 vCPUs (AMD EPYC).", "CCSD(T) in a triple-zeta basis, and MP2 in a quadruple-zeta one, in the DFT code, 2 runs (2 to 7 atoms): 5 to 10 s each on 4 vCPUs (AMD EPYC).", "search for the saddle point, with the learned potential OrbMol-v2 (9 atoms): 360 s on 4 vCPUs (AMD EPYC).", "PBE0-D3(BJ) saddle search and vibrations, in the DFT code (9 atoms): 199 s on 4 vCPUs (AMD EPYC)."]}